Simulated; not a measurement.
{"material": "amorphous Si₁₅Sn₉Se₇₆", "family": "selector and phase-change alloys", "design": {"base": "Se", "second": "Si", "second_percent": 15, "third": "Sn", "third_percent": 9, "fourth": null, "fourth_percent": 0}, "nominal_atomic_percent": {"Se": 76.0, "Si": 15.0, "Sn": 9.0}, "method": "One cell of this glass, which learned potentials quenched from the melt and DFT then relaxed. One cell's values scatter about the glass's. The melts were cooled under a load, which was chosen to bring six trial glasses near their measured densities. So fast a quench leaves more disorder than a real glass has, and the composition may really crystallise or unmix. VASP then calculated the cells in r²SCAN+rVV10 at one k-point, without spin. A cell counts as relaxed if no force is over 0.15 eV/Å. A learned potential proposes how the ions follow a strain or a field, and directions in which it slides are pinned. That can leave one cell's modulus a fifth too high. The moduli are Voigt's averages, an upper bound. Neighbours are counted within 0.4 Å of the sum of their covalent radii but not across four-membered rings, and their means are over the atoms. The mean bond length averages each kind of bond's median. The formation energy is from the elements' crystals and molecules, whose runs had their own cutoff and k-meshes, with no correction. The electrons' responses are plain r²SCAN's. The spectrum is of independent electrons on a finer mesh, with the empty bands raised by HSE06's shift. Tauc's line is fitted where α is 100,000 to 400,000 per cm. The index is at 1550 nm, from that spectrum alone. The index leaves out the defects' absorption, below the Tauc gap or under 0.25 eV in r²SCAN. A nearly gapless cell's index can be a fifth from the others'.", "check_against_measurements": {"summary": "Against measurements on chalcogenide films and glasses, this method's mean error, and its root-mean-square error in a change, were: density 3% low and 4% (32 cases, and 1 with no value); Young's modulus 14% low and 20% (32 cases); index 7% high and 11% (18 cases); dielectric constant κ 4% high and 24% (8 cases, and 2 with no value); Tauc gap 22% low and 29% (27 cases). Over amorphous materials of all sorts, they were 1% high and 2% for 50 bond lengths, and 1% high and 13% for 53 coordination numbers. Between like materials the Tauc gap did no better than predicting no change. There were too few cases to judge dielectric constant κ. No formation energy or thermal conductivity was compared.", "properties": {"density": {"bar": "met", "least_change_taken_as_resolved": "10%"}, "Young's modulus": {"bar": "missed, with an error in a change of 20%, against a bar of 13% and 44% for predicting no change", "least_change_taken_as_resolved": "22%"}, "refractive index": {"bar": "missed, with an error in a change of 11%, against a bar of 3.5% and 22% for predicting no change", "least_change_taken_as_resolved": "13%"}, "mean bond length": {"bar": "missed, with an error in a change of 2.7% among films, against a bar of 2% and 22% for predicting no change", "least_change_taken_as_resolved": "4%"}, "mean coordination number": {"bar": "missed, with an error in a change of 13% (15% among films), against a bar of 10% and 69% for predicting no change", "least_change_taken_as_resolved": "17%"}}, "failed": {"Tauc gap, between like materials": "an error in a change of 29%, against a bar of 9% and 24% for predicting no change"}}, "atoms_in_the_cell": {"Se": 76, "Si": 15, "Sn": 9}, "density_g_per_cm3": 4.113, "youngs_modulus_gpa": 15.622, "mean_coordination": 2.5, "mean_bond_length_angstrom": 2.395, "formation_energy_ev_per_atom": -0.239, "static_dielectric_constant": 9.475, "refractive_index": 2.536, "tauc_gap_ev": 1.275, "bulk_modulus_gpa": 11.957, "shear_modulus_gpa": 6.092, "electronic_dielectric_constant": 6.301, "hse06_gap_between_levels_at_gamma_ev": 1.671, "failures": [], "structure_from_the_learned_potential": {"cubic_cell_side_angstrom": 14.403, "positions_angstrom": {"Se": [[8.387, 12.817, 12.175], [13.938, 5.004, 2.896], [0.528, 8.328, 0.622], [13.68, 5.808, 6.525], [3.891, 6.469, 12.802], [7.841, 7.674, 7.54], [0.8, 9.096, 11.36], [5.356, 8.207, 13.405], [1.535, 1.022, 3.046], [6.721, 4.976, 5.345], [6.276, 3.634, 13.968], [3.008, 5.496, 5.687], [3.185, 11.761, 12.188], [10.069, 5.43, 8.593], [7.759, 13.6, 1.54], [12.882, 6.32, 10.086], [1.885, 3.147, 4.105], [11.779, 8.63, 13.307], [4.409, 8.131, 6.052], [6.925, 11.189, 13.065], [0.95, 8.349, 4.355], [8.085, 5.1, 1.809], [13.457, 11.008, 2.479], [2.677, 13.157, 5.336], [12.681, 10.595, 6.165], [8.509, 9.758, 8.461], [12.024, 4.259, 9.425], [7.644, 0.711, 8.431], [1.304, 3.242, 8.198], [9.893, 9.252, 10.312], [1.895, 6.8, 8.851], [13.513, 2.502, 14.322], [12.422, 0.477, 11.06], [2.614, 3.595, 0.695], [10.569, 4.63, 13.113], [8.185, 1.617, 5.047], [4.872, 12.873, 9.209], [5.578, 10.235, 6.174], [10.397, 13.358, 3.914], [1.914, 10.158, 7.98], [2.367, 1.247, 7.163], [11.891, 7.964, 4.018], [7.228, 8.194, 3.785], [10.68, 4.298, 5.033], [4.893, 8.867, 9.698], [5.507, 10.521, 1.869], [1.916, 12.563, 1.213], [11.928, 5.593, 1.723], [4.822, 4.489, 8.9], [7.074, 12.747, 8.459], [11.229, 13.406, 0.165], [9.281, 10.447, 1.623], [13.926, 11.668, 13.322], [4.921, 2.629, 12.235], [13.609, 0.978, 2.756], [7.648, 6.379, 11.182], [11.235, 1.575, 7.368], [10.435, 12.683, 8.441], [7.434, 7.137, 13.42], [4.884, 14.269, 14.397], [5.448, 2.354, 2.758], [10.451, 11.952, 12.826], [4.596, 1.756, 6.941], [1.634, 4.049, 11.673], [8.457, 3.799, 8.138], [4.728, 13.801, 4.362], [12.078, 9.79, 9.787], [10.152, 1.081, 10.998], [0.555, 6.358, 13.745], [10.394, 2.024, 1.435], [8.87, 7.708, 5.435], [1.68, 0.686, 12.644], [13.875, 12.64, 6.141], [4.614, 6.018, 2.255], [0.371, 12.666, 9.864], [13.761, 3.429, 12.127]], "Si": [[9.602, 2.823, 6.384], [1.012, 11.356, 11.589], [11.624, 3.7, 0.505], [13.451, 9.596, 4.257], [4.784, 3.924, 1.281], [6.637, 6.019, 3.354], [2.878, 13.456, 13.717], [2.809, 2.64, 13.061], [3.364, 8.415, 8.089], [13.93, 9.377, 13.258], [2.838, 4.985, 7.883], [9.821, 12.651, 1.839], [9.881, 0.418, 8.831], [7.338, 11.439, 0.901], [13.751, 6.697, 4.488]], "Sn": [[12.936, 13.131, 3.811], [14.018, 3.284, 5.777], [4.599, 3.472, 4.945], [12.176, 12.372, 10.375], [9.106, 3.284, 3.292], [12.566, 6.242, 12.681], [5.117, 6.464, 10.544], [4.33, 12.792, 2.028], [3.765, 11.71, 7.175]]}}, "structure_relaxed_by_dft": {"cubic_cell_side_angstrom": 14.462, "positions_angstrom": {"Se": [[8.354, 12.857, 12.197], [13.982, 5.059, 2.845], [0.411, 8.385, 0.66], [13.836, 5.736, 6.536], [3.962, 6.458, 12.875], [7.922, 7.696, 7.559], [0.825, 9.132, 11.455], [5.469, 8.189, 13.446], [1.537, 1.019, 3.079], [6.694, 4.979, 5.425], [6.285, 3.55, 14.056], [3.027, 5.544, 5.711], [3.153, 11.858, 12.222], [10.241, 5.458, 8.609], [7.744, 13.655, 1.49], [13.041, 6.354, 10.156], [1.855, 3.158, 4.173], [11.79, 8.679, 13.279], [4.443, 8.189, 6.151], [6.854, 11.251, 13.079], [0.971, 8.343, 4.409], [8.116, 5.079, 1.884], [13.556, 11.011, 2.503], [2.654, 13.178, 5.34], [12.821, 10.675, 6.196], [8.491, 9.776, 8.53], [12.189, 4.3, 9.453], [7.659, 0.774, 8.477], [1.433, 3.24, 8.322], [9.938, 9.261, 10.315], [1.971, 6.799, 8.929], [13.52, 2.562, 14.34], [12.43, 0.416, 11.111], [2.621, 3.569, 0.727], [10.581, 4.695, 13.137], [8.265, 1.668, 5.058], [4.812, 13.063, 9.176], [5.663, 10.26, 6.364], [10.435, 13.388, 3.813], [1.963, 10.196, 8.111], [2.419, 1.213, 7.156], [11.962, 7.984, 4.195], [7.18, 8.198, 3.791], [10.807, 4.317, 5.101], [4.958, 8.882, 9.82], [5.418, 10.581, 1.837], [1.873, 12.703, 1.181], [11.976, 5.692, 1.693], [4.935, 4.53, 8.889], [7.039, 12.881, 8.5], [11.216, 13.384, 0.089], [9.206, 10.469, 1.528], [13.941, 11.739, 13.343], [4.904, 2.742, 12.274], [13.663, 0.984, 2.782], [7.696, 6.36, 11.175], [11.291, 1.568, 7.42], [10.423, 12.729, 8.483], [7.507, 7.073, 13.446], [4.875, 14.359, 14.42], [5.463, 2.335, 2.805], [10.409, 11.937, 12.802], [4.646, 1.729, 6.899], [1.612, 4.188, 11.816], [8.589, 3.851, 8.223], [4.699, 13.857, 4.354], [12.13, 9.837, 9.781], [10.176, 1.046, 11.05], [0.571, 6.457, 13.781], [10.497, 2.074, 1.442], [8.867, 7.754, 5.408], [1.657, 0.738, 12.658], [13.919, 12.771, 6.134], [4.635, 5.984, 2.285], [0.349, 12.721, 9.884], [13.834, 3.356, 12.126]], "Si": [[9.677, 2.856, 6.437], [0.981, 11.419, 11.622], [11.646, 3.795, 0.467], [13.548, 9.618, 4.299], [4.795, 3.885, 1.312], [6.651, 5.99, 3.417], [2.856, 13.568, 13.732], [2.789, 2.687, 13.112], [3.428, 8.452, 8.201], [13.953, 9.429, 13.307], [2.928, 5.011, 7.913], [9.796, 12.66, 1.761], [9.902, 0.423, 8.861], [7.259, 11.496, 0.863], [13.828, 6.675, 4.514]], "Sn": [[12.985, 13.17, 3.779], [14.191, 3.154, 6.013], [4.563, 3.496, 4.953], [12.202, 12.393, 10.369], [9.258, 3.311, 3.333], [12.625, 6.289, 12.741], [5.159, 6.459, 10.603], [4.291, 12.889, 1.997], [3.782, 11.738, 7.209]]}}, "run_times": ["melt and quench on a learned NEP in LAMMPS, and an anneal on PET-MAD-S 1.6, 6 runs (100 atoms): 787 to 1,818 s each on 4 vCPUs (AMD EPYC, Intel Xeon).", "r²SCAN+rVV10 relaxation in VASP, 6 runs (100 atoms): 661 to 2,188 s each on 16 vCPUs (AMD EPYC).", "r²SCAN response to a field in VASP, 2 runs (100 atoms): 2,185 to 2,579 s each on 16 vCPUs (AMD EPYC).", "r²SCAN+rVV10 force constants in VASP, 2 runs (100 atoms): 715 to 790 s each on 16 vCPUs (AMD EPYC).", "r²SCAN+rVV10 elastic constants in VASP, 6 runs (100 atoms): 908 to 1,581 s each on 16 vCPUs (AMD EPYC).", "HSE06 levels in VASP, 4 runs (100 atoms): 181 to 250 s each on 16 vCPUs (AMD EPYC).", "r²SCAN optical spectrum in VASP, 4 runs (100 atoms): 663 to 875 s each on 16 vCPUs (AMD EPYC).", "r²SCAN response to a field in VASP, with no result, 2 runs: 99 to 142 s each on 16 vCPUs (AMD EPYC)."]}